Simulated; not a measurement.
{"formula": "Sr2BiO4", "space_group": "Pbam", "property": "band gap", "method": {"name": "HSE06, without phonons or spin–orbit coupling, but for the values that name the coupling", "program": "dft", "known_error": "In our tests HSE06 closed several narrow gaps, of up to 0.3 eV, and an optical one of 0.75 eV. A zero can also be false where the real crystal has a lower symmetry."}, "notes": ["The calculation keeps the crystal's symmetry, so it could miss a gap that needs orbitals or charges to order, or atoms to pair."], "caution": "The crystal's structure or ground state is in some doubt; see the notes after the results.", "structure": {"cell": {"a": 6.163, "b": 10.285, "c": 3.577}, "sites": [["Sr", "4g", 0.0716, 0.3183, 0], ["Bi", "2b", 0, 0, 0.5], ["O", "4g", 0.2233, 0.0477, 0], ["O", "4h", 0.1393, 0.8024, 0.5]], "relaxed_in": "r²SCAN", "starting_structure": "a calculated one from the Alexandria database"}, "values": {"band_gap_eV": 0.0, "band_gap_with_spin_orbit_eV": 0.0}, "ground_state": {"method": "r²SCAN", "program": "dft", "energy_above_hull_meV_per_atom": 41, "band_gap_eV": 0.0, "band_gap_with_spin_orbit_eV": 0.0, "magnetic_order": "none"}, "notes_on_the_results": {"notes": ["When HSE06 is made self-consistent with spin–orbit coupling, there is still no gap.", "The remaining notes are on the crystal's structure and ground state.", "By the formula's charges, its Bi has a partly filled s shell, so in the real crystal those ions may split into two valences and open a gap. In our tests BaBiO₃, SrBiO₃ and BiO₂ were metals with one Bi site, but had gaps in lower forms with two."]}, "run_times": {"this_property": ["HSE06 single point with band energies (14 atoms, 72 k-points, bands at 5 k-points): 1.8 min on 16 vCPUs (AMD EPYC).", "r²SCAN+SOC single point with band energies (14 atoms, 112 k-points, with a search for the band edges over many further k-points): 18 s on 16 vCPUs (AMD EPYC).", "HSE06+SOC single point with band energies (14 atoms, 72 k-points, bands at 1 k-point): 5.2 min on 32 vCPUs (AMD EPYC).", "Together these used 3.3 vCPU-hours."]}}